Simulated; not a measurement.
{"material": "amorphous Si₃₉Se₆₁", "family": "infrared chalcogenide glasses", "design": {"base": "Se", "second": "Si", "second_percent": 39, "third": null, "third_percent": 0, "fourth": null, "fourth_percent": 0}, "nominal_atomic_percent": {"Se": 61.0, "Si": 39.0}, "method": "One cell of this glass, which learned potentials quenched from the melt and DFT then relaxed. One cell's values scatter about the glass's. The melts were cooled under a load, which was chosen to bring six trial glasses near their measured densities. So fast a quench leaves more disorder than a real glass has, and the composition may really crystallise or unmix. VASP then calculated the cells in r²SCAN+rVV10 at one k-point, without spin. A cell counts as relaxed if no force is over 0.15 eV/Å. A learned potential proposes how the ions follow a strain or a field, and directions in which it slides are pinned. That can leave one cell's modulus a fifth too high. The moduli are Voigt's averages, an upper bound. Neighbours are counted within 0.4 Å of the sum of their covalent radii but not across four-membered rings, and their means are over the atoms. The mean bond length averages each kind of bond's median. The formation energy is from the elements' crystals and molecules, whose runs had their own cutoff and k-meshes, with no correction. The electrons' responses are plain r²SCAN's. The spectrum is of independent electrons on a finer mesh, with the empty bands raised by HSE06's shift. Tauc's line is fitted where α is 100,000 to 400,000 per cm. The index is at 1550 nm, from that spectrum alone. The index leaves out the defects' absorption, below the Tauc gap or under 0.25 eV in r²SCAN. A nearly gapless cell's index can be a fifth from the others'.", "check_against_measurements": {"summary": "Against measurements on chalcogenide films and glasses, this method's mean error, and its root-mean-square error in a change, were: density 3% low and 4% (32 cases, and 1 with no value); Young's modulus 14% low and 20% (32 cases); index 7% high and 11% (18 cases); dielectric constant κ 4% high and 24% (8 cases, and 2 with no value); Tauc gap 22% low and 29% (27 cases). Over amorphous materials of all sorts, they were 1% high and 2% for 50 bond lengths, and 1% high and 13% for 53 coordination numbers. Between like materials the Tauc gap did no better than predicting no change. There were too few cases to judge dielectric constant κ. No formation energy or thermal conductivity was compared.", "properties": {"density": {"bar": "met", "least_change_taken_as_resolved": "10%"}, "Young's modulus": {"bar": "missed, with an error in a change of 20%, against a bar of 13% and 44% for predicting no change", "least_change_taken_as_resolved": "22%"}, "refractive index": {"bar": "missed, with an error in a change of 11%, against a bar of 3.5% and 22% for predicting no change", "least_change_taken_as_resolved": "13%"}, "mean bond length": {"bar": "missed, with an error in a change of 2.7% among films, against a bar of 2% and 22% for predicting no change", "least_change_taken_as_resolved": "4%"}, "mean coordination number": {"bar": "missed, with an error in a change of 13% (15% among films), against a bar of 10% and 69% for predicting no change", "least_change_taken_as_resolved": "17%"}}, "failed": {"Tauc gap, between like materials": "an error in a change of 29%, against a bar of 9% and 24% for predicting no change"}}, "atoms_in_the_cell": {"Se": 61, "Si": 39}, "density_g_per_cm3": 3.012, "youngs_modulus_gpa": 11.213, "mean_coordination": 2.78, "mean_bond_length_angstrom": 2.301, "formation_energy_ev_per_atom": -0.353, "bulk_modulus_gpa": 9.251, "shear_modulus_gpa": 4.319, "failures": [], "structure_from_the_learned_potential": {"cubic_cell_side_angstrom": 14.799, "positions_angstrom": {"Se": [[9.984, 14.623, 7.233], [4.86, 2.194, 1.749], [3.669, 13.836, 1.926], [1.901, 9.502, 2.413], [4.761, 2.889, 9.12], [13.851, 10.379, 6.555], [4.488, 4.297, 4.943], [4.975, 11.827, 11.997], [8.167, 13.347, 0.121], [12.272, 14.278, 0.298], [10.863, 0.207, 3.624], [7.13, 14.463, 3.601], [10.579, 6.74, 2.325], [11.26, 3.794, 11.552], [5.038, 4.077, 13.55], [7.583, 7.548, 3.896], [1.89, 9.744, 12.89], [13.837, 6.472, 1.425], [3.459, 0.518, 11.923], [4.249, 0.495, 5.369], [12.193, 9.552, 3.233], [1.521, 12.43, 10.295], [9.079, 1.391, 10.302], [2.281, 6.34, 0.207], [4.941, 10.934, 4.168], [12.897, 0.634, 10.392], [13.919, 5.17, 13.077], [11.438, 3.004, 7.812], [10.636, 11.709, 5.425], [7.344, 11.625, 7.028], [14.468, 11.477, 1.133], [2.044, 13.042, 13.968], [12.754, 7.047, 5.942], [13.462, 11.93, 12.335], [2.484, 8.616, 5.734], [9.094, 5.956, 13.857], [1.971, 5.06, 7.649], [1.748, 12.421, 4.911], [4.518, 13.852, 8.893], [8.784, 6.018, 9.86], [13.75, 5.59, 9.476], [6.891, 9.286, 9.896], [10.07, 11.29, 9.181], [12.519, 3.811, 3.942], [1.046, 2.483, 4.87], [4.897, 6.244, 10.225], [6.174, 6.81, 7.123], [4.638, 10.379, 0.524], [9.578, 8.44, 7.159], [11.579, 3.507, 0.56], [13.585, 14.049, 6.029], [5.283, 6.032, 2.077], [2.195, 4.325, 11.727], [1.538, 1.343, 8.78], [5.558, 7.59, 13.544], [9.294, 5.082, 5.65], [8.244, 3.872, 2.316], [8.434, 10.939, 2.665], [10.966, 10.751, 14.574], [8.634, 2.138, 13.993], [1.141, 3.03, 0.592]], "Si": [[2.724, 10.419, 4.332], [13.593, 3.626, 8.232], [8.157, 7.035, 6.042], [4.613, 5.949, 14.744], [4.972, 11.988, 2.122], [1.972, 4.663, 1.984], [0.483, 6.078, 3.176], [3.225, 2.488, 5.575], [6.821, 7.077, 9.295], [14.751, 4.33, 11.11], [14.402, 2.28, 9.951], [7.16, 12.732, 2.069], [9.36, 4.017, 0.288], [11.343, 13.851, 5.541], [9.486, 12.397, 7.264], [13.642, 8.87, 4.87], [3.442, 11.27, 13.608], [3.571, 13.225, 10.899], [0.921, 11.775, 12.413], [13.898, 5.371, 4.897], [4.155, 4.133, 2.721], [12.813, 12.138, 14.53], [14.275, 12.064, 5.068], [5.904, 5.745, 12.195], [0.245, 4.068, 6.418], [2.919, 3.027, 7.792], [12.112, 5.082, 2.094], [8.132, 5.136, 11.883], [8.93, 5.721, 3.488], [1.19, 4.636, 13.752], [8.363, 10.026, 8.319], [11.486, 13.296, 2.241], [3.733, 0.975, 9.76], [11.198, 2.18, 9.946], [9.132, 3.014, 11.944], [0.967, 8.211, 4.037], [5.008, 0.401, 3.206], [9.766, 12.085, 1.196], [13.124, 11.644, 2.986]]}}, "structure_relaxed_by_dft": {"cubic_cell_side_angstrom": 14.827, "positions_angstrom": {"Se": [[10.225, 14.504, 7.408], [4.893, 2.164, 1.655], [3.857, 13.81, 1.989], [1.924, 9.324, 2.384], [5.173, 2.879, 8.856], [14.187, 10.264, 6.483], [4.403, 4.384, 4.801], [5.304, 11.845, 12.128], [8.447, 13.41, 0.181], [12.506, 14.532, 0.513], [11.07, 0.109, 3.88], [7.303, 14.536, 3.573], [10.502, 6.806, 2.458], [10.923, 4.219, 11.352], [4.786, 4.131, 13.404], [7.324, 7.424, 3.944], [1.994, 10.053, 12.932], [13.802, 6.408, 1.672], [4.108, 0.61, 11.791], [4.476, 0.608, 5.326], [12.525, 9.607, 3.136], [1.952, 12.664, 10.292], [8.475, 2.072, 10.066], [1.986, 6.147, 0.184], [5.1, 10.739, 4.092], [11.976, 0.733, 10.722], [13.671, 5.025, 13.2], [11.425, 2.985, 7.762], [10.945, 11.566, 5.641], [7.401, 11.817, 6.558], [0.025, 11.823, 1.205], [2.408, 13.354, 13.959], [12.843, 7.017, 5.957], [13.813, 12.535, 12.409], [2.687, 8.444, 5.661], [8.739, 6.191, 14.076], [1.957, 4.887, 7.709], [2.02, 12.317, 4.878], [5.115, 13.761, 8.901], [8.479, 6.887, 10.293], [13.801, 5.287, 9.488], [6.038, 9.488, 9.037], [9.56, 11.193, 9.216], [12.421, 3.754, 4.037], [1.076, 2.34, 4.954], [4.546, 6.359, 10.181], [6.177, 6.184, 7.263], [4.692, 10.428, 0.577], [9.256, 8.419, 7.134], [11.366, 3.627, 0.607], [13.881, 13.943, 6.189], [5.159, 6.03, 1.893], [1.788, 3.841, 11.8], [2.084, 1.152, 8.671], [5.061, 7.702, 13.51], [9.294, 5.063, 5.627], [8.101, 3.9, 2.332], [8.732, 10.999, 2.693], [11.373, 11.009, 14.597], [8.475, 2.379, 13.843], [0.921, 2.86, 0.703]], "Si": [[2.864, 10.259, 4.253], [13.604, 3.169, 8.52], [7.973, 6.869, 6.059], [4.3, 5.94, 14.665], [5.184, 11.989, 2.16], [1.883, 4.505, 1.966], [0.484, 5.833, 3.328], [3.288, 2.526, 5.538], [6.453, 7.242, 9.255], [14.275, 3.893, 11.242], [14.105, 1.653, 10.389], [7.388, 12.756, 2.095], [9.153, 4.157, 0.286], [11.622, 13.726, 5.753], [9.524, 12.351, 7.241], [13.855, 8.743, 4.822], [3.654, 11.459, 13.661], [4.083, 13.32, 10.893], [1.229, 12.154, 12.404], [13.913, 5.17, 5.087], [4.13, 4.106, 2.599], [13.178, 12.472, 14.621], [14.57, 12.028, 5.089], [5.546, 5.909, 12.159], [0.196, 3.777, 6.648], [3.153, 2.938, 7.776], [11.995, 5.09, 2.235], [7.821, 5.543, 12.035], [8.813, 5.723, 3.502], [0.895, 4.371, 13.773], [7.949, 10.118, 7.987], [11.755, 13.376, 2.37], [4.193, 0.94, 9.544], [10.779, 2.438, 9.907], [8.824, 3.457, 11.834], [1.115, 7.979, 4.039], [5.171, 0.437, 3.176], [10.077, 12.19, 1.259], [13.424, 11.722, 3.005]]}}, "run_times": ["melt and quench on a learned NEP in LAMMPS, and an anneal on PET-MAD-S 1.6, 6 runs (100 atoms): 1,031 to 1,505 s each on 4 vCPUs (AMD EPYC).", "r²SCAN+rVV10 relaxation in VASP, 6 runs (100 atoms): 399 to 1,970 s each on 16 vCPUs (AMD EPYC, Intel Xeon).", "r²SCAN response to a field in VASP, 4 runs (100 atoms): 1,437 to 5,219 s each on 16 vCPUs (AMD EPYC, Intel Xeon).", "r²SCAN+rVV10 force constants in VASP, 4 runs (100 atoms): 673 to 1,592 s each on 16 vCPUs (AMD EPYC, Intel Xeon).", "r²SCAN+rVV10 elastic constants in VASP, 6 runs (100 atoms): 1,010 to 1,741 s each on 16 vCPUs (AMD EPYC).", "HSE06 levels in VASP, 4 runs (100 atoms): 133 to 273 s each on 16 vCPUs (AMD EPYC).", "r²SCAN optical spectrum in VASP, 4 runs (100 atoms): 371 to 1,166 s each on 16 vCPUs (AMD EPYC)."]}